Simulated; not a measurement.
{"formula": "ZnGeP2", "space_group": "I-42d", "property": "relaxed structure and ground state", "method": {"name": "r²SCAN", "program": "VASP 6.6.1", "in_general": "The crystal is relaxed with density functional theory in VASP, a plane-wave PAW code, using r²SCAN, a meta-GGA functional, with spin. DFT starts from a learned potential's guess (PET-MAD or PET-OMat) where that lies near the starting structure, and from the starting structure too where the guess goes far. A few collinear magnetic orders are tried wherever a moment survives, and the relaxation keeps the starting symmetry unless such an order lowers it. All this is at 0 K, for perfectly ordered crystals, without zero-point energy, spin–orbit coupling, a Hubbard U or long-range dispersion forces. VASP gives the energies, forces and stresses, and our own optimiser moves the atoms and the cell, with the stress corrected for the finite cutoff."}, "values": {"volume_Å3_per_atom": 19.92, "density_g_per_cm3": 4.17, "formation_energy_eV_per_atom": -0.287, "cohesive_energy_eV_per_atom": 3.32, "band_gap_eV": 1.43, "least_direct_gap_eV": 1.63, "magnetic_order": "none"}, "structure": {"cell": {"a": 5.449, "c": 10.731}, "sites": [["Zn", "4a", 0, 0, 0], ["Ge", "4b", 0, 0, 0.5], ["P", "8d", 0.2542, 0.25, 0.125]], "relaxed_in": "r²SCAN", "starting_structure": "a measured one from the Crystallography Open Database", "before_relaxation": {"space_group": "I-42d", "cell": {"a": 5.46, "c": 10.76}, "sites": [["Zn", "4a", 0, 0, 0], ["Ge", "4b", 0, 0, 0.5], ["P", "8d", 0.264, 0.25, 0.125]]}}, "measured": ["Measured at an unlisted temperature: a = 5.460 Å and c = 10.760 Å (Pfister, Acta Crystallographica 11, 221, 1958; COD 2310649). The relaxed volume is 0.7% smaller. In the measured cell, the relaxed fractional coordinates put every atom within 0.06 Å of its measured place."], "notes_on_the_results": {"notes": ["Relaxed ZnGeP₂: space group I-42d, 8 atoms in the primitive cell, 19.92 Å³ per atom, 4.17 g/cm³", "Neighbours: Zn has 4 P at 2.36 Å [ZnP₄ tetrahedron]. Ge has 4 P at 2.33 Å [GeP₄ tetrahedron]. P has 2 Ge at 2.33 Å and 2 Zn at 2.36 Å. The shortest Zn–Zn distance is 3.82 Å, Zn–Ge 3.82 Å and Ge–Ge 3.82 Å.", "Formation energy: −0.287 eV per atom, from hcp Zn (space group P6_3/mmc), Ge (space group Fd-3m) and black P (space group Cmce; measured enthalpies start from red P or else from white P, which lies higher).", "Magnetism: no moments survive from a start with parallel spins.", "Band gap (r²SCAN): 1.43 eV, indirect, from Γ to a point near k = (0.14, 0, 1). The least direct gap is 1.63 eV, at Γ. Here k is in the reciprocal axes of the conventional cell."]}, "run_times": {"this_calculation": ["VASP, r²SCAN single point, 2 runs (8 atoms): 54 s (32 k-points, spin-polarised, light settings) and 88 s (147 k-points) on 4 vCPUs (AMD EPYC).", "The learned potential PET-OMat, finite-difference Hessian to precondition DFT's relaxation (8 atoms): 14 s on 4 vCPUs (AMD EPYC).", "VASP, r²SCAN relaxation (8 atoms, 32 k-points, 2 steps): 1.7 min on 4 vCPUs (AMD EPYC).", "VASP, r²SCAN single point with band energies (8 atoms, 75 k-points, bands at 87 k-points): 4.8 min on 4 vCPUs (AMD EPYC).", "Together these used 36 vCPU-minutes."]}}